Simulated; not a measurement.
{"material": "amorphous TiO₂", "defect": "Ga in place of Ti", "method": "These results are calculated by density functional theory, in the hybrid HSE06 unless a key names another functional. The film is modelled by 6 periodic cells, with no surface, which were chosen from 8 for a low energy and a wide gap. First the learned potential PET-MAD-S 1.6 quenched them from the melt at about 50 K/ps, with springs to keep hot anions from pairing. r²SCAN then aged each by keeping whichever of over 100 local disturbances lowered it, and r²SCAN+rVV10 relaxed it to zero stress. Plain r²SCAN then relaxed its atoms once more. Each site is a random Ti atom of a cell. The film only relaxes about the defect, and isn't melted or annealed with it, so an impurity that was there during growth may be bonded otherwise. Our plane-wave PAW DFT code relaxed each charge at fixed volume and spin, first in r²SCAN (500 eV) from distorted starts and from the neighbouring charges' structures, and then in HSE06 (450 eV) from the best of those, at Γ. Spin–orbit coupling and zero-point motion are left out. Charged cells have Kumagai and Oba's correction, and vertical levels that of Gake et al., both in our own code, with the film's dielectric constants from perturbation theory in r²SCAN, at Γ in one to three of its cells.", "known_error": "In our tests, mostly on vacancies, H and main-group guests in oxides and nitrides, a site's thermodynamic level in HSE06 moved by 0.05 eV in VASP at the same structures (root mean square), by 0.2 in a cell four times as large, and by 0.2 with 60% more starts, which moved a mean of six sites by 0.1. Most hardly moved, and a few by 1 eV or more. Those starts moved HSE06's vertical levels by 0.4 eV, and formation energies in both HSE06 and r²SCAN by 0.2, apart from two sites in Si₃N₄. Where we compared them, HSE06's gaps of such cells lay from about 1.5 eV under measured ones (SiO₂ and AlN) to about 1 over (Nb₂O₅), so whether a level near an edge is in a real film's gap isn't settled.", "check_against_measurements": "In HSE06, eleven vertical levels in amorphous oxides were 0.9 eV from measured absorption, photoemission and detrapping energies (root mean square), which misses our bar of 0.6, though an absorption also has the attraction that these leave out. The error in a change was 1.2 eV, against 2.1 for predicting none. HSE06's thermodynamic levels in two silicate glasses failed against redox potentials in melts: under 80% of pairs were in order, and changes were worse than predicting none. A melt compensates each charge and these cells don't, and the errors follow the defect's charge, by about 1 eV for each unit.", "definitions": "A level is the Fermi level at which two relaxed charges are equal in energy, whatever barrier lies between them. A vertical level keeps the atoms of its first charge, and has no attraction between electron and hole. Each method's edges are its own highest filled and lowest empty levels of the same cell with nothing added. They can be tail states, and they and the film's own traps can lie on the miscoordinated atoms that a fast quench leaves. U is the level at which a charge gains an electron less that at which it loses one. It is given only at sites where every carrier is on or beside the defect, and the spin on the Ga changes in both steps with no bond between anions made or broken, so its mean needn't be the difference of the mean levels. A carrier counts as spread if under about half of it lies in a sphere of 15 atoms' volume. So small a cell can't hold a shallow, hydrogen-like state. A state with no unpaired electron is spin-restricted. Each method has its own state of each charge, which is the lowest that it found, except that one with a spread carrier has to be 0.7 eV lower to count, and one with a carrier trapped elsewhere 0.5 eV. Charges that weren't tried can be lower, as the film itself can trap further carriers. A bond is any contact within 0.45 Å of the covalent radii's sum that no third atom bridges at over 80°. Formation energies have the Fermi level at the method's own valence edge, and exchange atoms with α-Ga and ω-Ti. They leave out what the glass itself gained, where undoing the defect shows a gain. If the Ga held all the change, its formal valence would be the charge plus 4. An atom's spin or share is that in its Voronoi cell.", "charges_tried": ["0", "−1", "−2", "−3"], "site": "1 of 6", "place_angstrom": [8.68, 0.77, 4.37], "bonds_of_the_Ti_that_was_there_in_r2scan": "O at 1.87, O at 1.88, O at 1.94, O at 2.00, O at 2.02, O at 2.17 Å", "the_host_cells_atoms_by_number_of_bonds_in_r2scan": {"O": {"2": 14, "3": 55, "4": 3}, "Ti": {"4": 1, "5": 11, "6": 22, "7": 2}}, "structure_before_relaxing_made_from_the_r2scan_host": {"lattice_angstrom": [[10.664, 0.099, 0.021], [0.099, 10.546, 0.112], [0.021, 0.118, 11.075]], "positions_angstrom": {"O1": [8.8, 3.4, 10.56], "O2": [9.72, 7.33, 10.16], "O3": [4.75, 6.49, 8.78], "O4": [3.1, 1.81, 10.62], "O5": [5.94, 9.86, 2.09], "O6": [5.13, 2.06, 8.07], "O7": [6.82, 10.5, 8.27], "O8": [3.29, 4.92, 2.75], "O9": [7.16, 10.32, 5.16], "O10": [10.29, 5.09, 1.02], "O11": [1.79, 2.48, 8.04], "O12": [2.86, 7.14, 7.31], "O13": [4.77, 0.85, 5.67], "O14": [10.26, 10.37, 5.11], "O15": [7.7, 7.9, 4.35], "O16": [4.46, 7.49, 2.28], "O17": [3.17, 9.18, 0.49], "O18": [6.52, 1.99, 11.0], "O19": [8.03, 10.03, 11.21], "O20": [10.56, 7.24, 7.83], "O21": [1.97, 7.42, 9.89], "O22": [2.68, 9.36, 2.98], "O23": [3.44, 0.05, 8.22], "O24": [3.84, 6.53, 4.94], "O25": [1.55, 10.35, 9.68], "O26": [4.18, 1.03, 3.21], "O27": [5.15, 9.0, 4.48], "O28": [8.65, 10.0, 3.05], "O29": [1.54, 6.83, 1.8], "O30": [9.84, 3.79, 7.91], "O31": [1.67, 1.27, 3.7], "O32": [7.6, 3.96, 4.65], "O33": [9.68, 2.14, 3.57], "O34": [9.09, 7.87, 1.73], "O35": [2.23, 4.7, 11.14], "O36": [9.08, 6.11, 3.54], "O37": [8.79, 5.57, 6.03], "O38": [9.51, 9.46, 8.94], "O39": [1.17, 9.17, 7.6], "O40": [0.3, 9.16, 2.86], "O41": [4.83, 3.27, 4.34], "O42": [8.1, 3.45, 1.87], "O43": [4.47, 4.78, 6.66], "O44": [0.3, 9.07, 0.34], "O45": [8.47, 1.62, 6.17], "O46": [6.2, 7.94, 11.08], "O47": [2.41, 3.32, 5.16], "O48": [3.74, 4.14, 9.2], "O49": [6.92, 1.63, 3.42], "O50": [5.19, 10.28, 10.47], "O51": [0.47, 2.68, 10.43], "O52": [5.61, 3.86, 1.54], "O53": [7.49, 5.64, 0.33], "O54": [6.21, 4.44, 9.73], "O55": [10.56, 7.53, 4.98], "O56": [2.18, 8.62, 5.2], "O57": [6.32, 6.72, 5.97], "O58": [9.71, 1.13, 1.04], "O59": [5.24, 8.75, 7.02], "O60": [1.5, 4.92, 8.7], "O61": [6.12, 5.5, 3.34], "O62": [4.41, 6.05, 11.19], "O63": [0.78, 4.79, 3.56], "O64": [0.85, 3.05, 1.94], "O65": [8.29, 8.88, 6.92], "O66": [8.31, 1.38, 9.09], "O67": [10.45, 3.67, 5.52], "O68": [1.2, 5.61, 6.14], "O69": [10.38, 1.09, 7.86], "O70": [7.39, 6.85, 8.74], "O71": [2.15, 0.57, 5.9], "O72": [7.06, 3.81, 7.34], "Ti73": [9.82, 2.92, 1.1], "Ti74": [3.1, 5.91, 9.79], "Ti75": [6.64, 3.42, 3.13], "Ti76": [5.33, 3.8, 8.12], "Ti77": [3.32, 10.65, 10.24], "Ti78": [4.73, 5.55, 1.94], "Ti79": [8.93, 7.76, 8.34], "Ti80": [7.44, 5.97, 4.61], "Ti81": [0.98, 4.05, 7.27], "Ti82": [3.41, 1.68, 4.71], "Ti83": [3.72, 8.1, 3.95], "Ti84": [9.38, 8.11, 3.58], "Ti85": [5.81, 10.7, 3.7], "Ti86": [1.64, 8.59, 1.57], "Ti87": [0.62, 2.85, 3.87], "Ti88": [0.65, 8.61, 9.5], "Ti89": [4.6, 6.89, 6.95], "Ti90": [1.29, 10.05, 4.34], "Ti91": [9.83, 2.5, 9.2], "Ti92": [6.24, 6.41, 10.04], "Ti93": [1.54, 0.41, 7.6], "Ti94": [1.39, 4.95, 1.73], "Ti95": [1.28, 7.54, 6.52], "Ti96": [9.12, 6.42, 0.58], "Ti97": [3.77, 4.58, 4.9], "Ti98": [5.05, 0.29, 7.38], "Ti99": [10.35, 5.62, 4.93], "Ti100": [9.4, 9.91, 1.3], "Ti101": [5.06, 8.83, 0.93], "Ti102": [2.23, 3.2, 9.84], "Ti103": [8.46, 3.6, 6.33], "Ti104": [6.75, 8.65, 5.86], "Ti105": [7.0, 3.58, 0.18], "Ti106": [6.84, 0.49, 10.09], "Ti107": [8.76, 10.77, 7.73], "Ga108": [8.68, 0.77, 4.37]}}, "gap_in_hse06_ev": 4.27, "gap_in_r2scan_ev": 3.01, "levels": [{"charges": "0/−1", "above_valence_edge_in_hse06_ev": 1.09, "below_conduction_edge_in_hse06_ev": 3.18, "above_valence_edge_in_r2scan_ev": 0.44, "notes_on_hse06": ["Here the spin changes on the atoms beside the Ga, and hardly on the Ga itself."]}, {"charges": "−1/−2", "above_valence_edge_in_hse06_ev": 3.55, "below_conduction_edge_in_hse06_ev": 0.72, "above_valence_edge_in_r2scan_ev": 2.99, "notes_on_hse06": ["Here a carrier lies mainly on the film's atoms beyond the defect's first neighbours at charge −2, in a trap that the film has anyway or that the defect made."]}, {"charges": "−2/−3", "above_valence_edge_in_hse06_ev": 3.69, "below_conduction_edge_in_hse06_ev": 0.58, "above_valence_edge_in_r2scan_ev": 3.12, "notes_on_hse06": ["Here a carrier lies mainly on the film's atoms beyond the defect's first neighbours at charge −2 and −3, in a trap that the film has anyway or that the defect made."]}], "vertical_levels": [{"from_charge": "0", "to_charge": "−1", "above_valence_edge_in_hse06_ev": 2.59, "below_conduction_edge_in_hse06_ev": 1.68}], "states_in_hse06": [{"charge": "0", "unpaired_electrons": 1, "carriers": "on or beside the defect", "lowest_of_the_charges_tried_at_fermi_levels": "below 1.09 eV", "formation_energy_in_r2scan_ev": 5.79, "bonds_of_the_added_Ga": "O at 1.94, O at 1.96, O at 1.96, O at 1.98, O at 2.08, O at 2.12 Å", "atoms_with_most_spin": [{"atom": "O28", "spin": 0.66, "from_the_added_atom_angstrom": 2.1, "bonds": "Ti at 1.97, Ga at 2.08, Ti at 2.09 Å"}, {"atom": "O40", "spin": 0.3, "from_the_added_atom_angstrom": 3.4, "bonds": "Ti at 2.06, Ti at 2.08, Ti at 2.11, Ti at 2.30 Å"}], "other_minima": [{"uncorrected_energy_over_this_in_hse06_ev": 0.08, "unpaired_electrons": 1}, {"uncorrected_energy_over_this_in_hse06_ev": 0.23, "unpaired_electrons": 1}], "unpaired_electrons_tried_in_either_method": [1], "starts": {"HSE06": 4, "r²SCAN": 10}, "largest_force_ev_per_angstrom": 0.035, "relaxed_positions_of_atoms_that_moved_over_0.15_angstrom": {"O28": [8.82, 9.94, 3.03], "O33": [9.66, 2.16, 3.41], "O47": [2.47, 3.37, 5.38], "Ti90": [1.24, 10.13, 4.45], "Ti100": [9.43, 9.85, 1.16]}}, {"charge": "−1", "unpaired_electrons": 0, "lowest_of_the_charges_tried_at_fermi_levels": "above 1.09 eV and below 3.55 eV", "formation_energy_in_r2scan_ev": 6.23, "correction_included_in_hse06_ev": 0.07, "bonds_of_the_added_Ga": "O at 1.92, O at 1.96, O at 1.97, O at 1.98, O at 2.02, O at 2.18 Å", "unpaired_electrons_tried_in_either_method": [0], "starts": {"HSE06": 2, "r²SCAN": 8}, "largest_force_ev_per_angstrom": 0.031, "relaxed_positions_of_atoms_that_moved_over_0.15_angstrom": {"O47": [2.45, 3.37, 5.48], "O60": [1.52, 4.82, 8.58], "Ti81": [1.04, 3.96, 7.15], "Ti87": [0.49, 2.8, 3.8]}}, {"charge": "−2", "unpaired_electrons": 1, "carriers": "some trapped elsewhere in the film", "lowest_of_the_charges_tried_at_fermi_levels": "above 3.55 eV and below 3.69 eV", "formation_energy_in_r2scan_ev": 9.22, "correction_included_in_hse06_ev": 0.18, "bonds_of_the_added_Ga": "O at 1.90, O at 1.95, O at 1.97, O at 1.98, O at 2.01, O at 2.22 Å", "atoms_with_most_spin": [{"atom": "Ti74", "spin": 0.84, "from_the_added_atom_angstrom": 9.0, "bonds": "O at 1.95, O at 2.04, O at 2.07, O at 2.07, O at 2.11, O at 2.20 Å"}], "other_minima": [{"uncorrected_energy_over_this_in_hse06_ev": 0.09, "unpaired_electrons": 1}], "unpaired_electrons_tried_in_either_method": [1], "starts": {"HSE06": 3, "r²SCAN": 12}, "largest_force_ev_per_angstrom": 0.036, "relaxed_positions_of_atoms_that_moved_over_0.15_angstrom": {"O47": [2.42, 3.34, 5.5], "O60": [1.56, 4.83, 8.58], "Ti81": [1.06, 3.94, 7.15], "Ti87": [0.47, 2.79, 3.81], "Ti97": [3.73, 4.6, 5.04]}}, {"charge": "−3", "unpaired_electrons": 2, "carriers": "some trapped elsewhere in the film", "lowest_of_the_charges_tried_at_fermi_levels": "above 3.69 eV", "formation_energy_in_r2scan_ev": 12.34, "correction_included_in_hse06_ev": 0.36, "bonds_of_the_added_Ga": "O at 1.94, O at 1.96, O at 1.97, O at 2.01, O at 2.03, O at 2.08 Å", "atoms_with_most_spin": [{"atom": "Ti107", "spin": 0.89, "from_the_added_atom_angstrom": 3.2, "bonds": "O at 1.99, O at 2.06, O at 2.07, O at 2.11, O at 2.12, O at 2.15 Å"}, {"atom": "Ti74", "spin": 0.84, "from_the_added_atom_angstrom": 9.1, "bonds": "O at 1.96, O at 2.06, O at 2.06, O at 2.11, O at 2.12, O at 2.16, O at 2.59 Å"}], "other_minima": [{"uncorrected_energy_over_this_in_hse06_ev": 1.03, "unpaired_electrons": 0}], "unpaired_electrons_tried_in_either_method": [0, 2], "starts": {"HSE06": 2, "r²SCAN": 20}, "largest_force_ev_per_angstrom": 0.016, "relaxed_positions_of_atoms_that_moved_over_0.15_angstrom": {"O31": [1.54, 1.2, 3.77], "O41": [4.96, 3.45, 4.27], "O45": [8.44, 1.75, 6.06], "O61": [6.23, 5.58, 3.23], "Ti82": [3.22, 1.57, 4.79], "Ti90": [1.15, 9.98, 4.45], "Ti107": [8.78, 10.72, 7.56]}}]}